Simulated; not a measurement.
{"formula": "Mo2GeB", "space_group": "P6_3/mmc", "property": "orbital make-up of the electronic states", "method": {"name": "r²SCAN, with Löwdin's projections of the states", "program": "our DFT code", "known_error": "In our tests on 61 crystals, our DFT code and VASP agreed within 0.05 eV on a centre and 1 point on a share nine times in ten, but another choice of orbitals often changes a share by 10 to 60% of itself, and typically moves a centre by 0.1 eV, or by 0.3 for an early metal's d and 0.7 for a metal's p."}, "notes": ["Our DFT code projects the states on free atoms' orbitals, made orthogonal by Löwdin's method, and our own script averages over energy, so counts and shares are approximate.", "A shell's centre is the mean energy of the middle 80% of its filled states, over all its element's atoms, and its marks are the means around their 10% and 90% points. Its count includes its share of the bonds, so a formally empty shell has one too.", "Energies are from the Fermi level, and states are counted down to −17 eV. A shell may have gaps between its marks, so its centre is a mean and needn't be a level. Weight in a distant band can pull a mark far out, and the centre too.", "Densities of states are of both spins, and are converged to about 5%, except beside narrow peaks and in dips. Those at the Fermi level are averaged over about 0.1 eV, so beside a steep edge they take in its tail.", "The rest of the states lies in shells that aren't named, such as most elements' outer s, or in no orbital, as between the atoms. Most metals' empty p shells aren't projected on, so their neighbours' counts and shares take in part of that weight."], "structure": {"cell": {"a": 3.223, "c": 12.037}, "sites": [["Mo", "4f", "1/3", "2/3", 0.5966], ["Ge", "2c", "1/3", "2/3", 0.25], ["B", "2a", 0, 0, 0]], "relaxed_in": "r²SCAN", "starting_structure": "a calculated one from the Open Quantum Materials Database"}, "values": {"filled_shells": {"Mo 4d": {"electrons_per_atom": 5.2, "centre_eV": -3.43, "lower_mark_eV": -7.1, "upper_mark_eV": -0.9}, "Ge 4s": {"electrons_per_atom": 1.3, "centre_eV": -9.37, "lower_mark_eV": -11.3, "upper_mark_eV": -5.4}, "Ge 4p": {"electrons_per_atom": 2.6, "centre_eV": -3.81, "lower_mark_eV": -7.3, "upper_mark_eV": -1.5}, "B 2p": {"electrons_per_atom": 2.3, "centre_eV": -4.23, "lower_mark_eV": -6.0, "upper_mark_eV": -2.6}}, "states_at_the_fermi_level_per_eV_per_atom": 0.43, "mean_states_per_eV_per_atom_in_ranges_from_the_fermi_level": {"−1.5 to 0 eV": 0.35, "−0.3 to 0 eV": 0.4, "0 to 0.3 eV": 0.46, "0 to 1.5 eV": 0.78}, "shares_at_the_fermi_level_percent": {"Mo 4d": 76, "Ge 4p": 12, "B 2p": 6, "Ge 4s": 3, "the rest": 3}, "states_at_the_fermi_level_per_eV_per_atom_of_its_element": {"Mo 4d": 0.65, "Ge 4s": 0.057, "Ge 4p": 0.2, "B 2p": 0.11}}, "ground_state": {"method": "r²SCAN", "program": "our DFT code", "energy_above_hull_meV_per_atom": 98, "magnetic_order": "none"}, "notes_on_the_results": {"notes": ["Within 1.5 eV of the Fermi level the density of states, per eV and atom and averaged over about 0.1 eV, is highest (1.30) at +1.05 eV. It stays above half of that from +0.48 to +1.38 eV. Within 1.5 eV of the Fermi level it is lowest (0.28) at −0.85 eV."]}, "run_times": {"this_property": ["Our DFT code, r²SCAN single point with density of states (8 atoms, 507 k-points, 3,174-point k-mesh for the density of states): 24 s on 4 vCPUs (AMD EPYC)."]}}